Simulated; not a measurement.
{"formula": "WMoCr", "space_group": "I4mm", "property": "electric field gradients and quadrupole couplings", "method": {"name": "r²SCAN", "program": "dft", "known_error": "In our tests on 74 crystals, none a known magnet or with a U, 83 quadrupole couplings lay typically 10% from the measured ones, but small ones can be far off, and in four salts with nearly degenerate d orbitals Fe's Mössbauer splittings were mostly 1.6 to 3 times too large."}, "notes": ["The gradients are for atoms at rest. Vzz is the tensor's principal value of largest size. A coupling is the size of eQVzz/h, for the isotope's tabulated quadrupole moment Q (Stone, IAEA, INDC(NDS)-0833, 2021).", "Spin–orbit coupling is left out, which can move the gradients at and beside W. In our tests it moved some heavy elements' by next to nothing, and Bi's in Bi₂Se₃ by over half.", "The gradients are those of the magnetic state, whose order, uneven filling of the orbitals or slight distortion can give a site a gradient or an asymmetry that the structure's symmetry forbids. Where it makes a site's atoms differ, the largest is given. An NQR line leaves out the hyperfine field of that order, which would split it.", "The remaining notes are on the crystal's structure and ground state.", "r²SCAN puts the magnetic metals Cr, Fe and Co too low in energy beside many of their compounds, so one that has been made can seem unstable, most of all where that element is among its competing phases."], "caution": "Some of these results are doubtful; see the notes after them.", "structure": {"cell": {"a": 3.07, "c": 9.19}, "sites": [["W", "2a", 0, 0, 0], ["Mo", "2a", 0, 0, 0.326], ["Cr", "2a", 0, 0, 0.6629]], "relaxed_in": "r²SCAN", "starting_structure": "a calculated one from the Alexandria database"}, "values": {"sites": {"W": {"Vzz_1e21_V_per_m2": null}, "Mo": {"Vzz_1e21_V_per_m2": 0.85, "asymmetry": 0.0, "isotope": "95Mo", "quadrupole_coupling_size_MHz": 0.451, "highest_NQR_line_MHz": 0.135}, "Cr": {"Vzz_1e21_V_per_m2": -0.58, "asymmetry": 0.0, "Vzz_axis": "along c", "isotope": "53Cr", "quadrupole_coupling_size_MHz": 2.11, "highest_NQR_line_MHz": 1.05}}}, "ground_state": {"method": "r²SCAN", "program": "dft", "energy_above_hull_meV_per_atom": 156, "magnetic_order": "antiferromagnetic", "kind_of_order_is_decided_in_this_method": false}, "notes_on_the_results": {"notes": ["In 10²¹ V/m², Vzz comes out as +0.11 (asymmetry 0.00) at W. That isn't given as a value, since it changes much with the k-points.", "By Löwdin's projections, Cr's d orbitals hold 5.19 electrons, and dxy + dx²−y² − (dxz + dyz)/2 − dz² is −0.03, with z along the axis of Vzz. These counts move charge from anions to cations, so they compare only between sites with like neighbours, and to about 0.03 electron. A positive imbalance makes Vzz more positive, but uneven p orbitals, which aren't counted, often outweigh it.", "At Mo, a coarser mesh of k-points may change the gradient by up to a quarter, or by 0.04 × 10²¹ V/m² where it is small.", "The remaining notes are on the crystal's structure and ground state.", "The magnetic order is undecided, since the lowest states are too close to rank with confidence. DFT often gives a metal weak moments that the real one lacks, so this one's may not be real."]}, "run_times": {"this_property": ["r²SCAN single point with electric field gradients, 2 runs (6 atoms, spin-polarised): 69 s (2,250 k-points) and 1.8 min (4,332 k-points) on 16 vCPUs (Intel Xeon).", "r²SCAN single point (6 atoms, 1,014 k-points, spin-polarised): 3.0 min on 4 vCPUs (Intel Xeon).", "Together these used 60 vCPU-minutes."]}}